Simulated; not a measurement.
{"formula": "YbZnPb", "space_group": "P6_3mc", "property": "Bader charges", "method": {"name": "r²SCAN, with Bader's analysis of the density", "program": "our DFT code", "known_error": "In our tests on over 100 crystals, our DFT code's and VASP's mean charges of an element differed by 0.01 e in the median, and by about 0.3 e at most, in perchlorates, where our DFT code's match a calculation with all the electrons."}, "notes": ["A Bader charge is not an oxidation state: in a salt it's usually smaller, and in an alloy it also counts how the atoms share the space.", "Our own script averages the atoms' charges, and gives any maximum of the density on a bond between two like atoms of a non-metal or metalloid to those atoms.", "Electrons between the atoms, as in an electride, count as an atom's unless the density has a maximum there.", "The values leave out spin–orbit coupling.", "The remaining notes are on the crystal's structure and ground state.", "r²SCAN binds trivalent Yb too weakly, by about 0.6 eV for each Yb atom beyond its usual error, and divalent YbCl₂ by 0.4, in our tests against measurement. It also puts Yb's filled 4f levels too high, which narrows the gap of a compound of divalent Yb or closes it."], "caution": "The crystal's structure or ground state is in some doubt; see the notes after the results.", "structure": {"cell": {"a": 4.711, "c": 7.506}, "sites": [["Yb", "2a", 0, 0, 0], ["Zn", "2b", "1/3", "2/3", 0.1854], ["Pb", "2b", "1/3", "2/3", 0.777]], "relaxed_in": "r²SCAN", "starting_structure": "a calculated one from the Materials Project"}, "values": {"mean_charges_e": {"Yb": 1.3, "Zn": -0.27, "Pb": -1.03}, "mean_basin_volumes_Å3": {"Yb": 18.1, "Zn": 20.2, "Pb": 33.8}}, "ground_state": {"method": "r²SCAN", "program": "our DFT code", "energy_above_hull_meV_per_atom": 0, "magnetic_order": "none"}, "notes_on_the_results": {"notes": ["The remaining notes are on the crystal's structure and ground state.", "Learned potentials relaxed some other structures of this formula and put them higher, and DFT didn't calculate them, so one may still be lower.", "Spin–orbit coupling takes the ground state's density of states at the Fermi level from 0.25 to 0.83 per eV per atom. So large a change may come from a sharp peak, and is then unreliable."]}, "run_times": {"this_property": ["Our DFT code, r²SCAN single point with Bader charges (6 atoms, 847 k-points): 27 s on 4 vCPUs (AMD EPYC)."]}}